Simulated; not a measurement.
{"formula": "BiSe2", "space_group": "C2/m", "property": "relaxed structure and formation energy", "method": {"name": "r²SCAN+rVV10", "program": "dft", "known_error": "On layered crystals in our tests, it missed measured formation enthalpies by 0.08 eV per atom and volumes by 1.9% on average. Its competing phases and elements may have used any of our builds. Put on one zero, their energies agreed within 0.13 meV per atom in nine of ten, but about one magnetic run in fifty ended in another state."}, "notes": ["A learned potential took the relaxation's first steps, and DFT finished it. No distortion of lower symmetry was looked for, except any that an order of spins or orbitals brings, so the crystal may be unstable against one.", "The values with spin–orbit coupling rest on a further run, with no atom moved. All the others leave it out. In our tests on four compounds of Pb, formation energies lay 0.12 eV per atom below measured enthalpies on average without the coupling, and 0.03 below with it.", "The hull is built from a list of measured and predicted phases of these elements, in the same method. Most of those were relaxed by a learned potential and then loosely by DFT, which in a few left the potential's cell as it was.", "Without spin–orbit coupling, which lowers free atoms of Tl, Pb, Bi and Po, the cohesive energy is too high.", "A label such as Se1 counts that element's sites, in the structure's order.", "The formation energy is relative to rhombohedral Bi and trigonal Se.", "Its two gaps alone don't show whether spin–orbit coupling has inverted the bands.", "Without spin–orbit coupling, the gap in r²SCAN+rVV10 of a compound of Pb, Bi or Po can be far wider than the real one, as it is in PbTe and Bi₂Te₃.", "With spin–orbit coupling a gap in r²SCAN+rVV10 is usually too narrow, unless the bands are inverted, so it needn't be nearer the real one than the gap without."], "caution": "Some of these results are doubtful; see the notes after them.", "values": {"formation_energy_eV_per_atom": -0.328, "energy_above_hull_meV_per_atom": 37, "cohesive_energy_eV_per_atom": 2.98, "band_gap_eV": 0.78, "gap_is_direct": false, "least_direct_gap_eV": 0.83, "density_g_per_cm3": 6.91, "volume_Å3_per_atom": 29.4, "magnetic_order": "none", "formation_energy_with_spin_orbit_eV_per_atom": -0.248, "band_gap_with_spin_orbit_eV": 0.28, "least_direct_gap_with_spin_orbit_eV": 0.28, "dimensions_of_bonding": 2, "is_polar": false, "nearest_neighbours_Å": {"Se–Se": 2.38, "Bi–Se": 2.69}, "neighbours": {"Bi": "5 Se (1 at 2.69, 2 at 2.93 and 2 at 2.98 Å)", "Se1": "3 Bi (1 at 2.69 and 2 at 2.98 Å)", "Se2": "1 Se at 2.38 Å and 2 Bi at 2.93 Å"}, "lowest_mixture_of_other_formulas": [{"formula": "Bi2Se3", "space_group": "R-3m", "share_of_atoms": 0.833, "formation_energy_eV_per_atom": -0.439, "structure_is_from": "the Materials Project"}, {"formula": "Se", "share_of_atoms": 0.167}], "energy_above_that_mixture_meV_per_atom": 37}, "structure": {"cell": {"a": 11.213, "b": 4.103, "c": 8.035, "beta": 107.4}, "sites": [["Bi", "4i", 0.1013, 0, 0.3275], ["Se", "4i", 0.351, 0, 0.3911], ["Se", "4i", 0.3903, 0, 0.9299]], "relaxed_in": "r²SCAN+rVV10", "before_relaxation": {"source": "a calculated one from the Alexandria database", "space_group": "P-1", "cell": {"a": 4.239, "b": 6.019, "c": 8.405, "alpha": 108.12, "beta": 103.7, "gamma": 91.97}, "sites": [["Bi", "2i", 0.1718, 0.0913, 0.3141], ["Se", "2i", 0.1909, 0.7088, 0.424], ["Se", "2i", 0.457, 0.1563, 0.9388]]}}, "notes_on_the_results": {"notes": ["The crystal's relaxation moved far from the starting structure.", "The crystal's relaxation began in space group P-1 with 6 atoms in the primitive cell, and ended within 0.03 Å of the higher symmetry of space group C2/m.", "Through its 5 Se, Bi shares edges with 4 Bi.", "The strongest bonds, judged by their lengths, form layers, and the shortest contact between those is Se–Se at 3.28 Å.", "Another structure of this formula, one from the Materials Project in space group C2/m too but with its atoms arranged differently, lies 22 meV per atom below the crystal. That structure has a formation energy of −0.350 eV per atom and 27.8 Å³ per atom, and is listed with 12 atoms in its primitive cell. On its own mesh of k-points, that structure's gap is 1.1 eV in r²SCAN+rVV10.", "No moments survive from a start with parallel spins.", "The band gap is indirect, from the zone-boundary point k = (1, 0, −0.5) to a point near k = (0.85, 0, −0.34). At their nearest, the two edges' k-points lie 0.14 Å⁻¹ apart. The least direct gap lies at a point near k = (0.89, 0, −0.39). Here k is in the reciprocal axes of the conventional cell."]}, "run_times": {"relaxation_and_ground_state": ["The learned potential PET-MAD, first guess at the structure, which DFT may not use (6 atoms): 11 s on 4 vCPUs (Intel Xeon).", "r²SCAN+rVV10 single point, 2 runs (6 atoms): 10 s (80 k-points) and 12 s (60 k-points, spin-polarised) on 4 vCPUs (AMD EPYC).", "r²SCAN+rVV10 relaxation, 5 runs (6 atoms): from 15 s (64 k-points, 12 steps) to 27 s (60 k-points, 25 steps) on 16 vCPUs (AMD EPYC), summing to 1.8 min.", "r²SCAN+rVV10 single point with band energies, 3 runs (6 atoms, 160 k-points): from 7 s (bands at 67 k-points) to 11 s (bands at 370 k-points) on 16 vCPUs (AMD EPYC), summing to 26 s.", "r²SCAN+rVV10 single point with band energies (6 atoms, 160 k-points, bands at 15 k-points): 17 s on 4 vCPUs (AMD EPYC).", "r²SCAN+rVV10+SOC single point with band energies, 2 runs (6 atoms, 80 k-points): 11 s (with a search for the band edges over many further k-points) and 12 s (bands at 16 k-points) on 16 vCPUs (AMD EPYC).", "Together these used 45 vCPU-minutes."]}}